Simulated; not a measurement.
{"formula": "AgBF4", "space_group": "Cmcm", "property": "band gap", "method": {"name": "HSE06, without phonons or spin–orbit coupling, but for the values that name the coupling", "program": "dft"}, "notes": ["HSE06's band edges were sought on its k-mesh, at points where the ground state's bands lie at or near their edges, and where its own levels pointed to a narrower gap. So a place that symmetry doesn't fix is usually taken from those bands, and is only rough.", "The change that spin–orbit coupling makes to the gap is from HSE06 made self-consistent with it.", "Coordinates of k are in the reciprocal axes of the conventional cell."], "caution": "The crystal's structure or ground state is in some doubt; see the notes after the results.", "structure": {"cell": {"a": 6.994, "b": 6.365, "c": 7.198}, "sites": [["Ag", "4c", 0, 0.1595, 0.25], ["B", "4c", 0, 0.6572, 0.25], ["F", "8f", 0, 0.2135, 0.5924], ["F", "8g", 0.1624, 0.5275, 0.25]], "relaxed_in": "r²SCAN", "starting_structure": "a calculated one from the Open Quantum Materials Database"}, "values": {"band_gap_eV": 5.32, "gap_type": "indirect", "valence_top_at": "near k = (0.67, 0, 0.47)", "conduction_bottom_at": "Γ", "least_direct_gap_eV": 5.43, "least_direct_gap_at": "Γ", "band_gap_with_spin_orbit_eV": 5.18, "valence_top_with_spin_orbit_at": "near k = (0.58, 0, 0.5)", "least_direct_gap_with_spin_orbit_eV": 5.28}, "ground_state": {"method": "r²SCAN", "program": "dft", "energy_above_hull_meV_per_atom": 12, "band_gap_eV": 3.67, "magnetic_order": "none"}, "notes_on_the_results": {"notes": ["The remaining notes are on the crystal's structure and ground state.", "The crystal's relaxation moved far from the starting structure.", "The crystal lies 12 meV per atom above another structure of this formula, a measured one (COD 1509210) in space group Pnma."], "on_the_method": {"known_error": "In our tests on ten ionic halides to which it gave 4 to 6 eV, HSE06 was 1.1 to 2.6 eV narrower than the measured band gap."}}, "run_times": {"this_property": ["HSE06 single point with band energies (12 atoms, 32 k-points, bands at 1 k-point): 12 s on 16 vCPUs (Intel Xeon).", "r²SCAN+SOC single point with band energies (12 atoms, 36 k-points, with a search for the band edges over many further k-points): 5 s on 16 vCPUs (AMD EPYC).", "HSE06+SOC single point with band energies (12 atoms, 32 k-points, bands at 2 k-points): 47 s on 16 vCPUs (AMD EPYC).", "Together these used 17 vCPU-minutes."]}}